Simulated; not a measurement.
{"formula": "Pb5Zr4TiO15", "space_group": "Cm", "property": "phonon spectrum", "method": {"name": "harmonic phonons by finite displacements in r²SCAN", "program": "Our DFT code for the forces and phonopy 4.13 for the dynamical matrices, with our own scripts for the force constants, their interpolation and the sums", "known_error": "In our tests of r²SCAN, 11 of 136 crystals with a measured structure had an imaginary mode, and in 7 crystals whose lowest mode was at 20i to 73i cm⁻¹, VASP's lay within 9 cm⁻¹ of it. Those tests had phonopy's usual interpolation, and not this one, which hasn't been tested against measurement. It's least sure for the softest sound waves, which it can make too stiff or too soft, above all in layers, chains or molecules."}, "notes": ["The force constants are from frozen waves at 6 distinct wavevectors, on a superlattice that is at least 8 Å across.", "The LO–TO splitting is from Born charges and ε∞ found by perturbation theory in our DFT code with r²SCAN.", "The optical frequencies at Γ are without the shift of the longitudinal modes.", "The zone's boundary is listed only where a wave doubles the cell.", "A negative frequency is an imaginary one.", "Wavevectors q are in the reciprocal axes of the conventional cell.", "The vibrations are calculated without spin–orbit coupling, which can shift them with such heavy atoms.", "The remaining notes are on the crystal's structure and ground state.", "In a wide-gap oxide of Ti, V, Nb, Ta, Mo or W, the gap in r²SCAN is typically 0 to 15% below the measured edge of absorption, by our tests.", "With spin–orbit coupling a gap in r²SCAN is usually too narrow, so it needn't be nearer the real one than the gap without."], "caution": "Some of these results are doubtful; see the notes after them.", "values": {"has_imaginary_modes": true, "most_imaginary_frequency_cm-1": -53, "most_imaginary_at": "q = (1, 0, 1/2)", "highest_frequency_cm-1": 801, "optical_frequencies_at_gamma_cm-1": [33, 34, 34, 40, 44, 45, 67, 68, 69, 70, 84, 86, 86, 92, 97, 99, 121, 124, 126, 128, 132, 140, 153, 173, 177, 180, 183, 185, 192, 213, 216, 218, 221, 227, 235, 235, 242, 244, 248, 251, 269, 272, 276, 287, 289, 292, 292, 300, 312, 317, 320, 322, 341, 406, 413, 427, 458, 489, 497, 501, 503, 507, 509, 543, 548, 551, 562, 596, 688, 695, 706, 736], "highest_longitudinal_frequency_at_gamma_cm-1": 741, "frequencies_at_zone_boundary_cm-1": {"q = (1, 0, 1/2)": [-53, -13, 18, 27, 34, 38, 43, 45, 46, 52, 54, 54, 59, 72, 80, 83, 89, 91, 98, 111, 148, 149, 157, 158, 166, 171, 176, 183, 191, 192, 212, 228, 236, 238, 256, 257, 272, 274, 276, 278, 281, 282, 287, 290, 305, 306, 318, 321, 322, 332, 336, 339, 348, 359, 364, 385, 388, 404, 410, 419, 507, 514, 539, 547, 561, 564, 566, 569, 576, 616, 767, 778, 789, 796, 801], "q = (1, 0, 0)": [-48, 10, 13, 25, 30, 39, 39, 43, 45, 51, 52, 55, 59, 73, 81, 84, 86, 94, 96, 111, 144, 148, 157, 161, 161, 168, 181, 188, 190, 207, 211, 220, 229, 230, 263, 265, 270, 272, 274, 276, 282, 284, 288, 289, 302, 311, 315, 321, 323, 333, 334, 339, 347, 359, 364, 383, 394, 400, 410, 420, 501, 524, 534, 548, 561, 564, 566, 569, 576, 616, 767, 780, 786, 797, 801], "q = (1/2, 1/2, 1/2)": [20, 32, 36, 41, 42, 55, 57, 58, 64, 66, 68, 76, 80, 82, 83, 86, 118, 125, 130, 131, 138, 144, 145, 149, 168, 179, 187, 192, 193, 209, 213, 226, 233, 235, 241, 244, 251, 253, 257, 262, 265, 271, 278, 282, 291, 292, 298, 301, 305, 311, 320, 325, 328, 333, 377, 410, 415, 421, 425, 436, 502, 506, 511, 513, 523, 541, 549, 555, 560, 604, 729, 733, 754, 758, 770], "q = (0, 0, 1/2)": [22, 22, 23, 24, 34, 35, 40, 41, 42, 59, 60, 72, 81, 83, 88, 90, 92, 112, 113, 119, 122, 126, 128, 133, 143, 153, 159, 178, 183, 185, 192, 199, 208, 218, 222, 227, 234, 235, 242, 244, 246, 247, 257, 270, 279, 284, 288, 292, 293, 300, 312, 317, 320, 321, 341, 395, 401, 418, 425, 458, 489, 498, 500, 504, 507, 542, 547, 551, 555, 595, 674, 686, 700, 705, 741], "q = (1/2, 1/2, 0)": [22, 30, 36, 41, 43, 56, 56, 61, 63, 66, 71, 78, 79, 80, 86, 89, 100, 126, 128, 132, 136, 145, 154, 161, 168, 176, 183, 185, 196, 209, 215, 224, 229, 236, 240, 245, 251, 255, 258, 263, 265, 270, 276, 282, 291, 294, 298, 300, 303, 315, 318, 324, 327, 334, 377, 410, 415, 416, 432, 435, 497, 507, 512, 513, 524, 542, 548, 555, 560, 604, 726, 741, 744, 763, 768]}, "dispersion_cm-1": {"(ζ, 0, 0)": {"ζ = 0": [0, 0, 0, 32, 34, 34, 40, 44, 45, 67, 68, 69, 70, 86, 86, 92, 97, 97, 99, 121, 124, 126, 128, 132, 141, 158, 174, 177, 180, 183, 185, 192, 214, 218, 221, 223, 227, 235, 238, 242, 245, 248, 256, 272, 276, 286, 287, 292, 292, 300, 312, 317, 319, 320, 324, 406, 413, 426, 431, 460, 489, 497, 501, 503, 507, 530, 543, 548, 551, 586, 682, 690, 696, 706, 736], "ζ = 1/2*": [-38, 25, 32, 39, 40, 42, 45, 54, 55, 64, 75, 81, 83, 85, 91, 106, 117, 125, 129, 139, 154, 157, 164, 170, 177, 182, 182, 193, 194, 204, 209, 210, 218, 223, 225, 226, 235, 236, 238, 243, 246, 253, 262, 264, 276, 296, 302, 311, 314, 315, 320, 331, 337, 345, 348, 394, 406, 428, 433, 457, 518, 526, 527, 531, 533, 535, 546, 554, 557, 584, 718, 732, 735, 752, 759], "ζ = 1": [-48, 10, 13, 25, 30, 39, 39, 43, 45, 51, 52, 55, 59, 73, 81, 84, 86, 94, 96, 111, 144, 148, 157, 161, 161, 168, 181, 188, 190, 207, 211, 220, 229, 230, 263, 265, 270, 272, 274, 276, 282, 284, 288, 289, 302, 311, 315, 321, 323, 333, 334, 339, 347, 359, 364, 383, 394, 400, 410, 420, 501, 524, 534, 548, 561, 564, 566, 569, 576, 616, 767, 780, 786, 797, 801]}, "(0, ζ, 0)": {"ζ = 0": [0, 0, 0, 33, 34, 34, 40, 44, 45, 67, 68, 69, 70, 84, 86, 92, 97, 99, 121, 122, 124, 126, 128, 140, 141, 153, 173, 177, 180, 183, 185, 194, 213, 216, 221, 227, 234, 235, 239, 244, 248, 251, 262, 269, 276, 285, 289, 292, 292, 300, 304, 312, 320, 322, 341, 384, 406, 413, 427, 458, 490, 497, 503, 503, 509, 543, 548, 551, 562, 596, 688, 693, 695, 706, 736], "ζ = 1/2*": [41, 41, 42, 46, 47, 51, 56, 61, 61, 64, 71, 72, 75, 80, 82, 114, 120, 121, 129, 139, 148, 161, 166, 173, 175, 182, 192, 194, 200, 210, 214, 215, 227, 229, 231, 232, 234, 236, 241, 245, 252, 255, 259, 268, 281, 293, 302, 309, 316, 318, 324, 337, 343, 357, 377, 384, 390, 393, 403, 427, 508, 522, 527, 536, 546, 555, 560, 565, 566, 612, 719, 730, 736, 750, 760], "ζ = 1": [-48, 10, 13, 25, 30, 39, 39, 43, 45, 51, 52, 55, 59, 73, 81, 84, 86, 94, 96, 111, 144, 148, 157, 161, 161, 168, 181, 188, 190, 207, 211, 220, 229, 230, 263, 265, 270, 272, 274, 276, 282, 284, 288, 289, 302, 311, 315, 321, 323, 333, 334, 339, 347, 359, 364, 383, 394, 400, 410, 420, 501, 524, 534, 548, 561, 564, 566, 569, 576, 616, 767, 780, 786, 797, 801]}, "(0, 0, ζ)": {"ζ = 0": [0, 0, 0, 32, 34, 34, 40, 44, 45, 67, 68, 69, 70, 86, 86, 92, 97, 99, 116, 121, 124, 126, 128, 132, 142, 153, 173, 177, 181, 183, 185, 192, 214, 218, 221, 227, 235, 235, 242, 244, 247, 248, 255, 272, 276, 287, 288, 292, 292, 300, 312, 317, 320, 321, 341, 393, 407, 413, 427, 458, 489, 497, 501, 503, 507, 542, 547, 551, 555, 595, 673, 688, 698, 706, 741], "ζ = 1/4*": [12, 12, 22, 29, 34, 34, 35, 40, 53, 57, 65, 71, 77, 85, 87, 92, 93, 105, 117, 118, 123, 126, 128, 133, 142, 153, 164, 178, 183, 185, 191, 192, 212, 218, 221, 227, 235, 235, 242, 244, 247, 248, 256, 271, 277, 286, 288, 292, 293, 300, 312, 317, 320, 321, 341, 394, 404, 416, 426, 458, 489, 497, 501, 504, 507, 542, 547, 551, 555, 595, 673, 687, 699, 705, 741], "ζ = 1/2": [22, 22, 23, 24, 34, 35, 40, 41, 42, 59, 60, 72, 81, 83, 88, 90, 92, 112, 113, 119, 122, 126, 128, 133, 143, 153, 159, 178, 183, 185, 192, 199, 208, 218, 222, 227, 234, 235, 242, 244, 246, 247, 257, 270, 279, 284, 288, 292, 293, 300, 312, 317, 320, 321, 341, 395, 401, 418, 425, 458, 489, 498, 500, 504, 507, 542, 547, 551, 555, 595, 674, 686, 700, 705, 741]}}, "density_of_states": {"bin_width_cm-1": 50, "percent_of_modes": [8, 13, 7, 11, 11, 12, 9, 3, 5, 0, 8, 4, 1, 0, 4, 3, 0], "percent_imaginary": 0.4}, "mean_frequency_cm-1": null, "zero_point_energy_meV_per_atom": null, "vibrational_entropy_J_per_K_mol_atoms": null, "isochoric_heat_capacity_J_per_K_mol_atoms": null}, "structure": {"cell": {"a": 5.959, "b": 5.865, "c": 20.567, "beta": 90.74}, "sites": [["Pb", "2a", 0, 0, 0], ["Pb", "2a", 0.0004, 0, 0.204], ["Pb", "2a", -0.0019, 0, 0.7963], ["Pb", "2a", -0.0017, 0, 0.408], ["Pb", "2a", 0.9945, 0, 0.5936], ["Zr", "2a", 0.4425, 0, 0.704], ["Zr", "2a", 0.4457, 0, 0.315], ["Zr", "2a", 0.4443, 0, 0.9077], ["Zr", "2a", 0.4455, 0, 0.1115], ["Ti", "2a", 0.468, 0, 0.5099], ["O", "2a", 0.3956, 0, 0.6049], ["O", "2a", 0.4003, 0, 0.0126], ["O", "2a", 0.4, 0, 0.421], ["O", "2a", 0.3993, 0, 0.8088], ["O", "2a", 0.402, 0, 0.2165], ["O", "4b", 0.1554, 0.2525, 0.5147], ["O", "4b", 0.1613, 0.2368, 0.7122], ["O", "4b", 0.1637, 0.2364, 0.1196], ["O", "4b", 0.1655, 0.2375, 0.3231], ["O", "4b", 0.1624, 0.2363, 0.9157]], "relaxed_in": "r²SCAN", "starting_structure": "a calculated one from the Materials Project"}, "ground_state": {"method": "r²SCAN", "program": "our DFT code", "energy_above_hull_meV_per_atom": 34, "magnetic_order": "none"}, "notes_on_the_results": {"notes": ["For the interpolation, each force constant, apart from the dipoles' part, which is summed by Ewald's method, is shared among its pair's periodic images, with weights that fall as the seventh power of their distance, and the shares are then adjusted to meet Born and Huang's conditions of rotational invariance and zero stress. That leaves the modes at the superlattice's own wavevectors as they were calculated.", "There are imaginary modes at 2 of the 6 wavevectors that were calculated. The lowest calculated mode is 53i cm⁻¹ at q = (1, 0, 1/2). It has 100% of its kinetic energy on O. O moves furthest. So the crystal would distort at 0 K, unless zero-point motion prevents it. Heat can make such a structure stable, which harmonic phonons can't show.", "The sums over the modes don't count as values, since they need every mode to be real. With every imaginary mode, which is 0.4% of all, taken as a real one of the same size, the sums over the zone give a mean frequency of 283 cm⁻¹, a zero-point energy of 52.7 meV per atom, and at 298 K an entropy of 27.2 and a heat capacity of 20.7 J/(K·mol of atoms). The lowest gap in the spectrum runs from 469 to 489 cm⁻¹.", "The dispersion's lines are in the reciprocal axes of the conventional cell, and run from Γ up to the wave that doubles the primitive cell. A point with * is interpolated, which is least sure for the lowest branches, and can make a real mode imaginary, or an imaginary one real. At ζ = 0 the longitudinal modes have their shift for that direction. On a superlattice under 10 Å across, a low mode with * can be off by half or more, as one was in our test of HfVGe."]}, "run_times": {"this_property": ["Our DFT code, r²SCAN single point, 376 runs: from 23 s (25 atoms, 120 k-points) to 1.7 min (50 atoms, 60 k-points) on 16 vCPUs (AMD EPYC), summing to 5.5 h.", "Our DFT code, r²SCAN DFPT permittivity and Born charges with their ground state (25 atoms, 32 k-points, further k-points of its own for the field's response): 36 s on 16 vCPUs (AMD EPYC).", "phonopy, phonon spectrum and thermal properties from given force constants (25 atoms): 20 s on 4 vCPUs (Intel Xeon).", "phonopy, phonon spectrum and thermal properties from given force constants (25 atoms): 92 s on 1 vCPU (Intel Xeon).", "phonopy, phonon density of states from given force constants (25 atoms): 24 s on 1 vCPU (Intel Xeon).", "phonopy, phonon dispersion from given force constants (25 atoms): 1 s on 1 vCPU (Intel Xeon).", "Together these used 89 vCPU-hours."]}}